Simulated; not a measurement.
{"material": "amorphous In₆₄Zn₂₂Sn₁₄ oxide", "nominal_atomic_percent": {"In": 26.02, "O": 59.35, "Sn": 5.69, "Zn": 8.94}, "how_its_cells_were_made": "The learned potential PET-MAD-S 1.6 cooled 6 melts of about 100 atoms (starting temperature 3200 to 3400 K) at 70 to 230 K/ps, with its pressure corrected to DFT's, to 45% of their starting temperature, and then to 300 K in a few ps. VASP, in r²SCAN+rVV10 without spin, then relaxed each glass's atoms and volume at 0 K. Springs kept the hot anions from pairing. So fast a quench leaves more disorder than a real glass has, and the composition may really crystallise or unmix.", "cell": "Number 3 of 6. One cell's values scatter about the glass's.", "atoms_in_the_cell": {"In": 26, "O": 60, "Sn": 6, "Zn": 9}, "structure": {"method": "A learned potential's quench, last relaxed in r²SCAN+rVV10 by our DFT code.", "cubic_cell_side_angstrom": 10.862, "positions_angstrom": {"In": [[8.1, 6.01, 8.84], [8.52, 2.87, 7.35], [7.45, 8.12, 5.82], [6.12, 6.57, 3.24], [5.39, 3.46, 8.78], [10.2, 0.7, 2.23], [0.04, 4.26, 2.01], [8.96, 9.28, 0.09], [10.19, 8.57, 7.44], [5.78, 4.62, 0.78], [7.27, 0.07, 8.49], [2.44, 7.65, 3.3], [2.55, 4.31, 7.27], [5.37, 0.61, 0.16], [4.77, 9.09, 6.05], [1.26, 10.32, 4.72], [2.03, 10.42, 0.47], [2.65, 2.05, 2.6], [2.67, 9.99, 8.22], [8.31, 3.06, 0.14], [2.56, 2.48, 9.97], [8.19, 0.34, 5.11], [9.91, 7.41, 3.62], [4.49, 8.27, 0.73], [10.52, 0.82, 9.03], [8.16, 3.9, 3.63]], "O": [[1.01, 3.08, 3.56], [1.21, 3.63, 8.86], [3.26, 9.36, 4.44], [10.72, 10.81, 0.25], [10.07, 7.71, 1.19], [6.55, 3.75, 7.11], [1.93, 1.32, 5.57], [9.02, 9.44, 5.92], [5.5, 8.39, 2.48], [5.7, 0.1, 2.11], [9.31, 3.56, 5.41], [6.95, 10.0, 10.36], [4.49, 6.14, 1.56], [9.44, 2.68, 1.88], [2.5, 8.5, 1.41], [7.38, 5.33, 1.9], [6.41, 4.84, 4.38], [7.55, 1.93, 3.91], [10.34, 1.68, 7.11], [6.39, 9.92, 4.74], [4.33, 5.41, 7.84], [7.45, 1.17, 6.81], [2.65, 6.39, 4.89], [9.86, 4.83, 0.04], [5.89, 1.53, 9.29], [1.57, 3.38, 0.84], [4.07, 4.04, 10.47], [3.45, 8.2, 7.37], [10.26, 0.74, 4.4], [1.47, 0.3, 2.55], [3.58, 2.56, 7.96], [1.49, 5.92, 2.25], [3.62, 3.9, 2.69], [9.7, 5.35, 3.3], [9.33, 9.92, 8.85], [1.94, 6.0, 10.41], [4.01, 9.93, 10.33], [10.06, 7.06, 8.97], [1.04, 4.19, 5.9], [1.59, 6.16, 7.81], [9.53, 4.65, 7.99], [4.85, 7.17, 9.88], [0.64, 8.63, 3.71], [7.3, 6.38, 6.99], [4.11, 0.04, 6.9], [7.72, 7.4, 10.39], [6.42, 2.65, 1.15], [4.28, 1.41, 4.03], [7.02, 4.46, 9.9], [1.14, 9.39, 6.71], [6.43, 9.11, 7.56], [1.72, 0.63, 9.31], [7.89, 7.71, 3.76], [5.44, 7.17, 5.28], [8.7, 10.14, 2.04], [1.81, 8.51, 9.6], [8.76, 1.91, 9.38], [3.35, 1.32, 0.71], [3.94, 3.82, 5.63], [10.41, 7.05, 5.83]], "Sn": [[0.21, 2.41, 5.36], [3.85, 1.79, 5.99], [2.86, 4.95, 1.12], [0.2, 5.3, 9.25], [3.12, 6.97, 8.91], [5.65, 5.3, 6.19]], "Zn": [[6.3, 8.35, 9.33], [8.74, 6.32, 0.91], [1.62, 7.39, 6.18], [5.95, 1.86, 2.93], [7.09, 9.53, 2.81], [10.18, 5.21, 6.09], [2.47, 4.56, 4.27], [0.97, 7.6, 0.4], [4.61, 10.29, 3.49]]}}, "density": {"method": "The volume that VASP's r²SCAN+rVV10 gave after the learned potential's quench.", "known_error": "It was 4% from the measured density (root mean square) in 45 oxide glasses and dense films.", "g_per_cm3": 6.8}, "thermal_conductivity": {"method": "Calculated by the harmonic theory of Allen and Feldman, in r²SCAN+rVV10 without spin, by our plane-wave PAW DFT code. That relaxed the cell's atoms again at its volume, to 0.003 eV/Å, and found its force constants by perturbation theory, at 500 eV and Γ. They were interpolated to 4×4×4 wavevectors, with the long-ranged forces of the Born charges. A mode's diffusivity sums its couplings to the others by the heat flux, and we gave that sum's delta function a Gaussian's standard deviation of 0.98 meV, which is four spacings of the lower half of the modes. The modes have Bose–Einstein statistics, and the structure is frozen at every temperature. Anharmonicity, the long free paths of sound waves, any electrons' heat and a film's interfaces are left out.", "known_error": "It usually reads low, and it failed its check on films. For about 55 bulk oxide glasses at room temperature, it gave a median 0.8 of the measured value, and 0.65 to 1.1 for eight in ten. About a quarter of those were measured as diffusivities, which we multiplied by our own heat capacities. For 19 oxide and nitride films the median was 0.8 too, but that range was 0.5 to 1.6, and it predicted the changes between one laboratory's films no better than assuming none. In–Zn and In–Ga–Zn oxides read 0.45 to 0.75, and no oxide of Hf or Zr could be checked. Other temperatures are nearly unchecked, and the cold values can be much lower still, as Si₃N₄'s was at 100 K.", "at_300_k_w_per_m_k": 0.82, "along_x_y_and_z_at_300_k_w_per_m_k": [0.779, 0.841, 0.84], "by_temperature_w_per_m_k": {"100 K": 0.46, "150 K": 0.605, "200 K": 0.705, "250 K": 0.773, "300 K": 0.82, "400 K": 0.875, "500 K": 0.905, "600 K": 0.922}}, "dielectric_response": {"method": "Perturbation theory in r²SCAN+rVV10 by our DFT code, on a shifted 2×2×2 mesh, with the ions' part from the harmonic modes at Γ. One soft mode can dominate that part in a cell.", "known_error": "These weren't themselves checked against measurements. In 356 oxide cells both constants were a median 2% above those of a method in VASP, whose static constant erred by about 25% against measured oxides. That one was 1.6 to 1.8 times too high for five of nine films with much La or Zr, and only 0.4 to 0.6 of the four highest measured constants, those of Nb₂O₅, SrTa₂O₆, LaLuO₃ and a bismuth borate.", "electronic_dielectric_constant": 4.57, "static_dielectric_constant": 16.5, "mean_born_charges_e": {"In": 3.28, "O": -2.15, "Sn": 4.05, "Zn": 2.17}}, "notes_on_the_results": {"remarks": ["3 of the 6 melts showed Bragg peaks at first, and ended amorphous only when cooled again, faster."]}, "run_times": ["r²SCAN+rVV10 relaxation, perturbation theory with a field and Allen–Feldman sums in our DFT code (101 atoms): 631 s on 16 vCPUs (AMD EPYC)."]}